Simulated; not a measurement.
{"material": "amorphous SiO₂/largely crystalline HfO₂ with an oxide layer of 50% Mg and 50% U", "family": "dipole layers between amorphous silica and largely crystalline hafnia", "design": {"dopant": "U", "codopant": "Mg", "share": 50}, "added_cations_1e14_per_cm2": {"Mg": 3.63, "U": 3.63}, "method": "Learned potentials made this structure. NEP89 quenched the two films, and PET-MAD relaxed them, and then, with every mass set to 25 u, melted the middle of the stack at 5000 K, held it at 3200 K for 4.5 ps, cooled it to 1400 K in 9 ps and then to 100 K, and relaxed it. r²SCAN at 500 eV (PAW, Γ point, dipole correction) then relaxed it for up to 12 steps, towards 0.12 eV/Å. Atoms tagged 0 stayed where the potentials put them, and those tagged 2 moved as one body. The undoped stacks' and crystalline oxides' values were calculated beforehand in the DFT code, with the same PAW files. A threshold shift is the vacuum step of a blank, which is the same stack with a layer of HfO₂, less this stack's.", "check_against_measurements": "This method missed its check: for six elements, differences between mean shifts were 0.32 V off, where 0.25 was allowed and predicting no change gives 0.44. That supports a large change's direction, and not its size. The other quantities are unchecked. No measured shift was compared for U.", "limits": "There is no silicon channel, gate metal or fixed charge, and the layer was put at the interface by hand. The potentials have no explicit long-range electrostatics. PET-MAD's energies favour large dipoles more than r²SCAN's do, so it probably exaggerates differences between layers. The slab's free faces can set its gap. The melt's height is fixed by an assumed volume for each oxide, which the added thickness mostly repeats.", "note": "This is one small glass. Its step scatters from glass to glass by 0.6 to 1.2 V, depending on the layer, so only the mean of many is a prediction. A state's shares are as the DFT code divides it among the atoms, and another division would give other shares.", "zero_of_the_shifts": "The blank only adds HfO₂ to HfO₂, which should shift nothing, yet its vacuum step lies 0.26 ± 0.05 V from that of the stack with no layer, for an unknown cause. So the zero of these shifts is unsure by about that much, and those from the blank were mostly more negative than the measured ones.", "threshold_shift_of_all_cells_V": {"mean": -0.366, "standard_error": 0.068, "cells": 126, "mean_from_the_stack_with_no_layer": -0.092}, "r2SCAN": {"vacuum_step_hafnia_less_silica_eV": -0.884, "slab_gap_eV": 1.504, "highest_filled_state_shares": {"Si": 0.0, "O": 0.95, "Hf": 0.05, "U": 0.0, "Mg": 0.0}, "lowest_empty_state_shares": {"Si": 0.0, "O": 0.12, "Hf": 0.0, "U": 0.88, "Mg": 0.0}, "threshold_shift_V": -1.198, "largest_force_left_eV_per_angstrom": 0.105, "dopants": {"Mg": {"effective_coordination_number": 4.33, "oxygen_bond_angstrom": 2.025, "share_of_its_oxygens_on_Si": 0.37, "share_of_its_oxygens_on_Hf": 0.68}, "U": {"effective_coordination_number": 4.34, "oxygen_bond_angstrom": 2.013, "share_of_its_oxygens_on_Si": 0.2, "share_of_its_oxygens_on_Hf": 0.65}}, "Si_O_Si_bridges": 42, "oxygens_on_one_Si": 12, "O_O_bonds": 0}, "structure_from_the_learned_potentials": {"cell_angstrom": [10.5, 10.5, 29.0], "elements": "Si Si Si O O Si O Si O O O O O Si O Si O Si O O O Si O O Si O O O O O Si Si Si O Si Si O Si O O O O Si O Si O O O O O Si Si O O O Si Si O O O Si O O Si O O O O O O O O Hf O O O Hf O O O O O O O O O O O Hf Hf O O O O Hf O Hf Hf Hf Hf Hf O O O O Hf O Hf O Hf Hf O O O O Hf O O Hf O Hf Hf Hf O O Hf Hf O Hf Hf O O O O Hf O O O O O O O O O O O O O U O O O U U O O O O O Mg O O U O Mg Mg Mg O", "tags": "100000100111101010100010000011111100110000011010001111111110111101101000122212212212222111111221112121211212122211211122211221112212212111221221111111111111111111111111", "positions_angstrom": [[2.594, 6.18, 11.202], [4.351, 6.326, 8.715], [2.448, 8.462, 7.866], [2.838, 4.144, 6.026], [7.627, 9.33, 5.168], [5.653, 1.527, 7.615], [4.746, 1.054, 8.912], [7.677, 0.293, 5.862], [6.146, 0.677, 6.296], [8.224, 2.985, 11.836], [9.828, 7.521, 10.428], [3.971, 6.282, 10.288], [5.953, 0.852, 15.617], [7.079, 5.138, 5.968], [2.462, 7.499, 12.049], [1.261, 4.443, 6.276], [1.993, 3.278, 10.187], [0.442, 7.311, 6.216], [5.691, 1.813, 12.152], [1.574, 8.473, 6.482], [0.241, 3.421, 5.474], [9.214, 2.897, 5.791], [9.282, 5.41, 11.988], [8.537, 1.519, 5.132], [8.112, 7.9, 5.798], [5.745, 7.101, 8.556], [7.882, 7.853, 7.419], [10.353, 6.924, 7.667], [9.954, 3.953, 9.982], [1.669, 0.734, 9.274], [0.027, 7.902, 9.031], [0.131, 0.207, 9.637], [8.652, 6.674, 11.174], [1.39, 5.767, 10.133], [7.291, 6.694, 8.408], [4.309, 4.074, 6.704], [3.014, 2.235, 12.429], [6.779, 3.022, 12.669], [3.362, 9.729, 8.214], [4.557, 2.524, 7.017], [8.149, 4.062, 5.407], [8.451, 0.153, 7.28], [8.473, 1.536, 8.149], [10.128, 9.454, 8.732], [3.303, 0.39, 9.342], [7.405, 5.312, 7.56], [1.612, 8.191, 9.23], [3.285, 7.091, 7.78], [7.002, 2.208, 8.218], [9.685, 7.836, 5.364], [4.219, 1.147, 12.261], [9.571, 3.847, 11.572], [7.794, 6.283, 9.859], [9.767, 6.983, 15.746], [6.091, 4.428, 12.527], [10.345, 10.118, 12.747], [2.046, 3.397, 11.836], [9.377, 1.237, 9.475], [5.485, 4.514, 15.602], [4.376, 4.826, 8.139], [8.83, 4.528, 18.356], [3.454, 5.882, 16.637], [7.918, 4.322, 17.023], [0.954, 4.336, 9.485], [0.984, 4.418, 7.895], [3.615, 0.17, 10.973], [4.15, 10.456, 13.391], [9.368, 2.627, 7.389], [0.21, 10.267, 11.184], [7.318, 6.586, 5.234], [1.026, 5.926, 5.638], [5.529, 4.662, 5.779], [1.149, 3.207, 19.692], [3.887, 6.434, 22.046], [6.374, 1.187, 23.805], [3.887, 9.933, 22.048], [3.662, 5.103, 18.683], [6.417, 6.434, 21.848], [1.17, 6.43, 21.869], [2.671, 2.35, 18.727], [6.373, 4.685, 23.802], [3.575, 1.18, 23.866], [7.711, 4.579, 19.554], [8.814, 8.181, 23.868], [1.129, 4.68, 23.825], [6.374, 8.19, 23.798], [9.144, 2.927, 22.054], [1.862, 8.582, 15.49], [9.215, 1.188, 18.329], [1.153, 9.921, 19.703], [5.486, 2.643, 17.894], [5.133, 4.685, 20.171], [0.95, 7.56, 17.737], [6.416, 9.94, 21.844], [2.426, 6.431, 23.449], [3.009, 6.884, 19.256], [8.936, 7.932, 17.674], [5.52, 6.425, 16.071], [10.261, 1.178, 22.348], [8.072, 0.643, 14.852], [7.667, 9.932, 23.433], [8.496, 9.79, 18.384], [1.171, 9.932, 21.868], [5.424, 8.188, 20.221], [5.044, 7.669, 14.399], [2.426, 2.929, 23.448], [0.213, 8.187, 20.159], [10.258, 4.678, 22.351], [7.806, 7.747, 19.355], [7.667, 6.431, 23.435], [2.426, 9.931, 23.449], [9.143, 9.929, 22.052], [9.303, 0.701, 13.301], [2.992, 9.937, 19.13], [6.418, 2.93, 21.846], [6.593, 3.069, 16.252], [10.399, 4.753, 20.326], [1.296, 10.236, 13.474], [7.666, 2.928, 23.434], [3.574, 8.181, 23.865], [5.005, 4.683, 22.329], [1.054, 6.3, 19.68], [6.538, 6.283, 19.812], [1.171, 2.925, 21.866], [3.889, 2.932, 22.05], [6.806, 9.87, 19.656], [4.191, 1.084, 18.407], [1.533, 4.899, 18.065], [5.004, 8.185, 22.327], [5.006, 1.183, 22.328], [2.445, 4.651, 20.27], [1.13, 8.182, 23.826], [8.813, 4.678, 23.866], [7.719, 1.306, 19.612], [10.26, 8.181, 22.351], [5.475, 6.205, 18.125], [0.178, 1.214, 20.117], [5.147, 1.122, 20.185], [1.13, 1.182, 23.826], [8.816, 1.177, 23.867], [9.84, 3.206, 18.438], [9.144, 6.43, 22.056], [3.573, 4.682, 23.864], [7.203, 6.249, 14.569], [0.719, 1.519, 15.736], [7.619, 7.35, 12.223], [5.591, 10.014, 18.129], [7.046, 9.467, 14.303], [1.39, 6.304, 16.312], [9.784, 8.61, 13.1], [9.562, 5.992, 18.259], [4.476, 8.262, 16.71], [8.419, 7.796, 14.446], [1.24, 10.317, 15.763], [0.46, 3.308, 12.297], [7.32, 7.755, 16.532], [8.292, 1.635, 16.596], [0.431, 10.43, 17.88], [3.419, 0.257, 16.38], [6.047, 6.263, 12.921], [2.688, 4.849, 12.17], [7.228, 2.536, 14.205], [5.006, 9.62, 15.394], [9.365, 9.61, 15.616], [2.723, 9.288, 12.467], [4.184, 8.386, 18.7], [6.407, 2.885, 19.842], [1.368, 5.217, 14.9]]}, "structure_after_r2SCAN": {"cell_angstrom": [10.5, 10.5, 29.0], "elements": "Si Si Si O O Si O Si O O O O O Si O Si O Si O O O Si O O Si O O O O O Si Si Si O Si Si O Si O O O O Si O Si O O O O O Si Si O O O Si Si O O O Si O O Si O O O O O O O O Hf O O O Hf O O O O O O O O O O O Hf Hf O O O O Hf O Hf Hf Hf Hf Hf O O O O Hf O Hf O Hf Hf O O O O Hf O O Hf O Hf Hf Hf O O Hf Hf O Hf Hf O O O O Hf O O O O O O O O O O O O O U O O O U U O O O O O Mg O O U O Mg Mg Mg O", "tags": "100000100111101010100010000011111100110000011010001111111110111101101000122212212212222111111221112121211212122211211122211221112212212111221221111111111111111111111111", "positions_angstrom": [[2.58, 6.225, 11.183], [4.351, 6.326, 8.715], [2.448, 8.462, 7.866], [2.838, 4.144, 6.026], [7.627, 9.33, 5.168], [5.653, 1.527, 7.615], [4.748, 1.056, 8.904], [7.677, 0.293, 5.862], [6.146, 0.677, 6.296], [8.187, 3.063, 11.731], [9.798, 7.586, 10.383], [3.97, 6.303, 10.289], [5.948, 0.964, 15.477], [7.079, 5.138, 5.968], [2.45, 7.559, 12.004], [1.261, 4.443, 6.276], [1.974, 3.315, 10.201], [0.442, 7.311, 6.216], [5.642, 1.892, 12.058], [1.574, 8.473, 6.482], [0.241, 3.421, 5.474], [9.214, 2.897, 5.791], [9.268, 5.483, 11.979], [8.537, 1.519, 5.132], [8.112, 7.9, 5.798], [5.745, 7.101, 8.556], [7.882, 7.853, 7.419], [10.353, 6.924, 7.667], [9.94, 4.016, 9.96], [1.671, 0.807, 9.165], [0.028, 7.935, 8.999], [0.161, 0.238, 9.562], [8.643, 6.727, 11.133], [1.381, 5.808, 10.116], [7.291, 6.694, 8.408], [4.309, 4.074, 6.704], [2.978, 2.302, 12.45], [6.734, 3.11, 12.536], [3.362, 9.729, 8.214], [4.557, 2.524, 7.017], [8.149, 4.062, 5.407], [8.451, 0.153, 7.28], [8.473, 1.536, 8.149], [10.162, 9.485, 8.655], [3.286, 0.427, 9.294], [7.405, 5.312, 7.56], [1.611, 8.208, 9.229], [3.285, 7.091, 7.78], [7.002, 2.208, 8.218], [9.685, 7.836, 5.364], [4.176, 1.224, 12.212], [9.546, 3.92, 11.541], [7.802, 6.262, 9.843], [9.75, 7.058, 15.554], [6.051, 4.513, 12.383], [10.338, 10.151, 12.634], [2.012, 3.46, 11.846], [9.381, 1.241, 9.47], [5.431, 4.591, 15.416], [4.376, 4.826, 8.139], [8.789, 4.636, 18.184], [3.423, 5.972, 16.445], [7.875, 4.416, 16.851], [0.947, 4.373, 9.48], [0.984, 4.418, 7.895], [3.552, 0.256, 10.934], [4.123, 10.521, 13.328], [9.368, 2.627, 7.389], [0.306, 10.27, 11.097], [7.318, 6.586, 5.234], [1.026, 5.926, 5.638], [5.529, 4.662, 5.779], [1.108, 3.326, 19.538], [3.864, 6.558, 21.875], [6.351, 1.312, 23.634], [3.864, 10.057, 21.876], [3.632, 5.194, 18.517], [6.393, 6.558, 21.677], [1.146, 6.554, 21.698], [2.652, 2.51, 18.548], [6.35, 4.809, 23.631], [3.551, 1.304, 23.695], [7.675, 4.697, 19.382], [8.791, 8.306, 23.697], [1.105, 4.804, 23.654], [6.351, 8.314, 23.627], [9.12, 3.051, 21.882], [1.912, 8.664, 15.386], [9.183, 1.299, 18.175], [1.126, 10.039, 19.557], [5.451, 2.768, 17.724], [5.097, 4.808, 19.993], [0.842, 7.671, 17.576], [6.393, 10.065, 21.673], [2.402, 6.555, 23.278], [2.971, 6.995, 19.051], [8.959, 8.063, 17.545], [5.459, 6.483, 15.918], [10.238, 1.303, 22.177], [8.089, 0.766, 14.692], [7.644, 10.056, 23.262], [8.45, 9.904, 18.247], [1.147, 10.056, 21.696], [5.399, 8.312, 20.033], [5.08, 7.781, 14.261], [2.402, 3.053, 23.277], [0.175, 8.315, 19.988], [10.235, 4.802, 22.18], [7.789, 7.84, 19.177], [7.643, 6.556, 23.264], [2.402, 10.055, 23.278], [9.12, 10.054, 21.88], [9.285, 0.753, 13.116], [2.952, 10.069, 18.954], [6.395, 3.054, 21.674], [6.56, 3.169, 16.089], [10.369, 4.875, 20.145], [1.266, 10.287, 13.408], [7.643, 3.052, 23.263], [3.551, 8.305, 23.694], [4.982, 4.807, 22.158], [1.031, 6.429, 19.526], [6.506, 6.407, 19.646], [1.148, 3.049, 21.695], [3.866, 3.056, 21.878], [6.755, 9.996, 19.481], [4.156, 1.226, 18.255], [1.482, 5.028, 17.891], [4.981, 8.309, 22.156], [4.983, 1.307, 22.157], [2.409, 4.778, 20.09], [1.107, 8.306, 23.654], [8.789, 4.802, 23.695], [7.68, 1.434, 19.429], [10.236, 8.305, 22.18], [5.45, 6.303, 17.947], [0.151, 1.33, 19.932], [5.123, 1.231, 20.001], [1.107, 1.307, 23.654], [8.793, 1.302, 23.696], [9.8, 3.316, 18.268], [9.121, 6.555, 21.885], [3.55, 4.807, 23.692], [7.198, 6.305, 14.436], [0.637, 1.559, 15.593], [7.578, 7.438, 12.124], [5.557, 10.137, 17.924], [7.046, 9.6, 14.161], [1.328, 6.373, 16.162], [9.777, 8.648, 12.989], [9.512, 6.094, 18.062], [4.42, 8.356, 16.567], [8.352, 7.89, 14.33], [1.233, 10.38, 15.656], [0.42, 3.38, 12.291], [7.311, 7.887, 16.372], [8.265, 1.735, 16.44], [0.377, 10.484, 17.719], [3.417, 0.373, 16.23], [5.997, 6.346, 12.779], [2.668, 4.908, 12.164], [7.207, 2.63, 14.062], [5.013, 9.724, 15.324], [9.351, 9.697, 15.478], [2.698, 9.361, 12.372], [4.128, 8.511, 18.554], [6.385, 3.012, 19.676], [1.292, 5.257, 14.78]]}, "run_times": ["melt and quench of 2 cells with the learned potential PET-MAD, 64 runs (168 atoms): 2,465 to 4,937 s each on 4 vCPUs (AMD EPYC, Intel Xeon).", "r²SCAN relaxation, 128 runs (168 atoms): 427 to 2,432 s each on 16 vCPUs (AMD EPYC, Intel Xeon).", "HSE06 single point, 4 runs (168 atoms): 837 to 1,033 s each on 16 vCPUs (AMD EPYC)."]}